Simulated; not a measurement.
{"formula": "Pb3Bi(PO4)3", "space_group": "Cc", "property": "relaxed structure and ground state", "method": {"name": "PBE+D3", "program": "dft", "in_general": "The crystal is relaxed with density functional theory in a plane-wave PAW code, using PBE+D3, with spin. That is PBE, a GGA functional, with the D3(BJ) correction for dispersion forces. DFT starts from a learned potential's guess (PET-MAD or PET-OMat) where that lies near the starting structure, and from the starting structure too where the guess goes far. A few collinear magnetic orders are tried wherever a moment survives, and the relaxation keeps the starting symmetry unless such an order lowers it. All this is at 0 K, for perfectly ordered crystals, without zero-point energy, spin–orbit coupling or a Hubbard U.", "caveats": ["Spin–orbit coupling, which is left out, may narrow this gap. In our tests on 266 insulators with bismuth, pooled over methods from PBE and r²SCAN to hybrids and G₀W₀, it took 0.45 eV off the gap in the median, and up to 1.7.", "The real crystal is cubic, with Pb and Bi mixed on one site. This is an ordered model of it."]}, "structure": {"cell": {"a": 10.448, "b": 14.744, "c": 9.04, "beta": 125.22}, "sites": [["Pb", "4a", 0, 0.0037, 0], ["Pb", "4a", 0.0783, 0.4303, 0.8652], ["Pb", "4a", 0.1138, 0.2513, 0.2155], ["Bi", "4a", 0.3312, 0.1694, 0.8585], ["P", "4a", 0.2508, 0.3691, 0.6121], ["P", "4a", 0.3142, 0.0617, 0.4869], ["P", "4a", 0.449, 0.3111, 0.2321], ["O", "4a", 0.0466, 0.1305, 0.6855], ["O", "4a", 0.0803, 0.3414, 0.451], ["O", "4a", 0.1535, 0.0747, 0.3048], ["O", "4a", 0.2549, 0.4019, 0.7771], ["O", "4a", 0.2762, 0.343, 0.1234], ["O", "4a", 0.2922, 0.0701, 0.6441], ["O", "4a", 0.3036, 0.4452, 0.5408], ["O", "4a", 0.3545, 0.2825, 0.6649], ["O", "4a", 0.3799, 0.0365, 0.0056], ["O", "4a", 0.4358, 0.1302, 0.5091], ["O", "4a", 0.4556, 0.2102, 0.184], ["O", "4a", 0.5242, 0.3221, 0.4374]], "relaxed_in": "PBE+D3", "starting_structure": "a calculated one from the Materials Project", "before_relaxation": {"space_group": "Cc", "cell": {"a": 10.587, "b": 14.959, "c": 9.133, "beta": 125.32}, "sites": [["Pb", "4a", 0, 0.0028, 0], ["Pb", "4a", 0.0849, 0.427, 0.8633], ["Pb", "4a", 0.1113, 0.2498, 0.2033], ["Bi", "4a", 0.339, 0.1659, 0.8565], ["P", "4a", 0.2539, 0.3718, 0.611], ["P", "4a", 0.3186, 0.0629, 0.4808], ["P", "4a", 0.4476, 0.31, 0.2259], ["O", "4a", 0.0512, 0.1249, 0.7032], ["O", "4a", 0.0855, 0.3457, 0.4472], ["O", "4a", 0.168, 0.0782, 0.293], ["O", "4a", 0.2547, 0.4061, 0.771], ["O", "4a", 0.2728, 0.3321, 0.095], ["O", "4a", 0.2838, 0.076, 0.6251], ["O", "4a", 0.3099, 0.4476, 0.5456], ["O", "4a", 0.3568, 0.2863, 0.668], ["O", "4a", 0.3775, 0.0361, 0.0036], ["O", "4a", 0.448, 0.1262, 0.515], ["O", "4a", 0.4724, 0.2127, 0.1838], ["O", "4a", 0.4931, 0.3193, 0.42]]}}, "values": {"volume_Å3_per_atom": 14.97, "density_g_per_cm3": 6.51, "formation_energy_eV_per_atom": -1.944, "band_gap_eV": 3.74, "least_direct_gap_eV": 3.8, "magnetic_order": "none"}, "notes_on_the_results": {"notes": ["Relaxed Pb₃Bi(PO₄)₃: space group Cc, 38 atoms in the primitive cell, 14.97 Å³ per atom, 6.51 g/cm³", "Neighbours: Pb1, Pb2 and Pb3 have 6 O at 2.38 to 2.76 Å [more O from 3.21 Å]. Bi has 6 O at 2.23 to 2.53 Å. P1, P2 and P3 have 4 O at 1.54 to 1.57 Å. O1, O2 and O9 have 1 P at 1.57 Å, 1 Pb at 2.45 to 2.71 Å and 1 Bi at 2.23 to 2.50 Å. O3, O4, O5, O7 and O10 have 1 P at 1.54 to 1.55 Å and 2 Pb at 2.41 to 2.69 Å. O6, O8 and O11 have 1 P at 1.56 to 1.57 Å, 1 Bi at 2.27 to 2.53 Å and 1 Pb at 2.49 to 2.76 Å. O12 has 1 P at 1.55 Å and 2 Pb at 2.38 and 2.67 Å. The shortest Pb–Pb distance is 3.97 Å.", "Formation energy: −1.944 eV per atom, from fcc Pb (space group Fm-3m), rhombohedral Bi (space group R-3m), black P (space group Cmce; measured enthalpies usually start from red P or else from white P, which lies higher) and O₂ molecules.", "Magnetism: no moments survive from a start with parallel spins.", "Band gap (PBE+D3): 3.74 eV, indirect, from the zone-boundary point k = (1, 0, −0.5) to a point near k = (0.09, 0.47, 0.19). The least direct gap is 3.80 eV, at a point near k = (0.06, 1, −0.45). Spin–orbit coupling, which is left out, may narrow this gap. In our tests on 266 insulators with bismuth, pooled over methods from PBE and r²SCAN to hybrids and G₀W₀, it took 0.45 eV off the gap in the median, and up to 1.7. Here k is in the reciprocal axes of the conventional cell."]}, "run_times": {"this_calculation": ["The learned potential PET-MAD, first guess at the structure, which DFT may not use (38 atoms): 12 s on 4 vCPUs (Intel Xeon).", "PBE+D3 single point, 2 runs (38 atoms): 21 s (4×4×4 k-mesh) and 56 s (3×3×3 k-mesh, spin-polarised) on 16 vCPUs.", "PBE+D3 relaxation (38 atoms, 3×3×3 k-mesh, 7 steps): 30 s on 16 vCPUs (AMD EPYC).", "PBE+D3 single point with band energies, 3 runs (38 atoms, 3×3×3 k-mesh): from 17 s (bands at 30 k-points) to 90 s (bands at 49 k-points) on 16 vCPUs (AMD EPYC), summing to 2.2 min.", "s-dftd3, D3 dispersion energies at several volumes (38 atoms): 1 s on 4 vCPUs (Intel Xeon).", "Together these used 65 vCPU-minutes."]}}